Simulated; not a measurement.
{"formula": "KP2HS6", "space_group": "C2/c", "property": "refractive index and optical absorption", "method": {"name": "r²SCAN+rVV10 by independent particles, moved to HSE06's gap, without excitons, local fields, phonons or spin–orbit coupling", "program": "dft", "known_error": "In our tests on 54 crystals with direct gaps over 1.2 eV, it missed the refractive index measured below the gap by 3% on average, while Abbe numbers were about a quarter too high, and absorption near the edge was often only half the measured."}, "notes": ["The onsets share the error of HSE06's gap. In our tests on 150 semiconductors to which it gave 1 to 4 eV, HSE06 missed the measured gap by 0.3 eV on average, and was up to about 1 eV too narrow in ionic ones.", "Coordinates of k are in the reciprocal axes of the conventional cell.", "The remaining notes are on the crystal's structure and ground state.", "The gap in r²SCAN+rVV10 is typically 20 to 30% too narrow, by our tests."], "caution": "The crystal's structure or ground state is in some doubt; see the notes after the results.", "structure": {"cell": {"a": 12.931, "b": 14.814, "c": 5.592, "beta": 112.31}, "sites": [["K", "4e", 0, 0.1233, 0.25], ["P", "8f", 0.2065, 0.431, 0.9606], ["H", "4e", 0, 0.6646, 0.25], ["S", "8f", 0.1224, 0.3197, 0.9863], ["S", "8f", 0.1312, 0.0793, 0.8618], ["S", "8f", 0.1422, 0.4462, 0.5524]], "relaxed_in": "r²SCAN+rVV10", "starting_structure": "a calculated one from the Alexandria database"}, "values": {"refractive_index_at_long_wavelengths": 2.14, "electronic_permittivity": 4.58, "refractive_index_at_589_nm": 2.24, "refractive_index_at_589_nm_by_polarisation": {"at 20° from c": 2.15, "along b": 2.18, "at 42° from a": 2.38}, "birefringence_at_long_wavelengths": 0.209, "birefringence_at_589_nm": 0.228, "abbe_number": 16, "onset_of_direct_absorption_at_1_per_μm_eV": 3.58, "onset_above_band_gap_eV": 0.34, "onset_of_direct_absorption_at_10_per_μm_eV": 4.0, "direct_absorption_at_589_nm_per_μm": 0, "efficiency_of_an_ideal_solar_cell_0.5_μm_thick_by_direct_absorption_percent": 1.0}, "ground_state": {"method": "r²SCAN+rVV10", "program": "dft", "energy_above_hull_meV_per_atom": 52, "magnetic_order": "none"}, "notes_on_the_results": {"notes": ["Every transition is moved up by 0.70 eV, which makes the least direct gap 3.34 eV, as in HSE06. The band gap in HSE06 is 3.24 eV, and without phonons nothing is absorbed between the two.", "The transition across r²SCAN+rVV10's least direct gap, at a point near k = (0.22, 0, −0.39), is weak: its Kane energy 2|p|²/m is 0.02 eV, as a mean over polarisations. The first transition at that point whose mean Kane energy is 1 eV or more lies 1.16 eV higher.", "Some polarisation reaches 1 per μm at 3.55 eV, and at 3.69 eV all of them do, a spread of 0.13 eV. The first polarisation lies at 45° from a and the last at 16° from c, 83° apart.", "Up to 10 eV, the mean ε₂, smoothed by 0.1 eV, has peaks of 7.2 at 5.7 eV and 6.3 at 7.2 eV.", "The remaining notes are on the crystal's structure and ground state.", "The crystal's strongest bonds, judged by their lengths, formed layers before its relaxation, and now form a three-dimensional network."]}, "run_times": {"this_property": ["HSE06 single point with band energies (20 atoms, 24 k-points, bands at 5 k-points): 18 s on 32 vCPUs (Intel Xeon).", "r²SCAN+rVV10 single point with independent-particle optics (20 atoms, 36 k-points, 147 bands, k·p interpolation between the k-points): 22 s on 16 vCPUs (Intel Xeon).", "r²SCAN+rVV10 single point with independent-particle optics (20 atoms, 36 k-points, 1 k-point for the optics, 40 empty bands): 16 s on 16 vCPUs (Intel Xeon).", "Together these used 20 vCPU-minutes."]}}